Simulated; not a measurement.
{"formula": "LiCa2YSe4", "space_group": "P2/m", "property": "Bader charges", "method": {"name": "r²SCAN, with Bader's analysis of the density", "program": "our DFT code", "known_error": "In our tests on over 100 crystals, our DFT code's and VASP's mean charges of an element differed by 0.01 e in the median, and by about 0.3 e at most, in perchlorates, where our DFT code's match a calculation with all the electrons."}, "notes": ["A Bader charge is not an oxidation state: in a salt it's usually smaller, and in an alloy it also counts how the atoms share the space.", "Our own script averages the atoms' charges, and gives any maximum of the density on a bond between two like atoms of a non-metal or metalloid to those atoms.", "The remaining notes are on the crystal's structure and ground state.", "The gap in r²SCAN is typically 20 to 30% too narrow, by our tests."], "values": {"mean_charges_e": {"Li": 0.91, "Ca": 1.49, "Y": 1.98, "Se": -1.47}, "mean_basin_volumes_Å3": {"Li": 4.2, "Ca": 13.7, "Y": 15.2, "Se": 37.7}}, "structure": {"cell": {"a": 7.086, "b": 4.14, "c": 7.104, "beta": 108.75}, "sites": [["Li", "1a", 0, 0, 0], ["Ca", "1f", 0, 0.5, 0.5], ["Ca", "1g", 0.5, 0, 0.5], ["Y", "1e", 0.5, 0.5, 0], ["Se", "2m", 0.252, 0, 0.7612], ["Se", "2n", 0.2511, 0.5, 0.2429]], "relaxed_in": "r²SCAN", "starting_structure": "a calculated one from the Alexandria database"}, "ground_state": {"method": "r²SCAN", "program": "our DFT code", "energy_above_hull_meV_per_atom": 30, "magnetic_order": "none"}, "run_times": {"this_property": ["Our DFT code, r²SCAN single point with Bader charges (8 atoms, 210 k-points): 41 s on 4 vCPUs (Intel Xeon)."]}}